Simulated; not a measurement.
{"title": "On ZnF₂(110) with one added ZnF₂ unit, BCl₃ hands one Cl to one Zn atom, and leaves with one of the surface's halogen atoms", "sort": "barrier of a ligand exchange", "process": "A model of a step in thermal atomic layer etching. Materials and reagents are varied systematically, so this pair needn't be a known or workable etch.", "equation": "F* + BCl₃ → Cl* + BFCl₂", "notation": "A star marks what is bound to the surface. Each gas is the one written molecule, though some would condense or form dimers, as those of Al and Ga do strongly.", "surface": "ZnF₂(110) with one added ZnF₂ unit. The reacting atom is the added Zn. It starts with 5 F as neighbours, of which no F is terminal. Only paths that hand the ligand to that atom were searched.", "series": [{"series": "On fluorides and fluorinated surfaces, BCl₃ hands one Cl to a metal atom, and leaves with one of the surface's halogen atoms", "what_changes": "the surface", "here": "ZnF₂(110) with one added ZnF₂ unit"}, {"series": "On surfaces of ZnF₂, BCl₃ hands one Cl to a metal atom, and leaves with one of the surface's halogen atoms", "what_changes": "the face or the site", "here": "ZnF₂(110) with one added ZnF₂ unit"}, {"series": "On ZnF₂(110) with one added ZnF₂ unit, a reagent hands one Cl to one Zn atom, and leaves with one of the surface's halogen atoms", "what_changes": "the reagent", "here": "BCl₃"}, {"series": "On ZnF₂(110) with one added ZnF₂ unit, MCl₃ hands one Cl to one Zn atom, and leaves with one of the surface's halogen atoms", "what_changes": "the central atom M", "here": "B"}, {"series": "On ZnF₂(110) with one added ZnF₂ unit, a compound of B hands one Cl to one Zn atom, and leaves with one of the surface's halogen atoms", "what_changes": "the ligands that stay", "here": "BCl₃"}, {"series": "On ZnF₂(110) with one added ZnF₂ unit, BCl₃ hands one Cl after another to one Zn atom", "what_changes": "the number that the atom has already", "here": 0}, {"series": "On ZnF₂(110) with one added ZnF₂ unit, BL₃ hands one L to one Zn atom, and leaves with one of the surface's halogen atoms", "what_changes": "the ligand L", "here": "Cl"}], "method": {"slab": "The slab was cut from the crystal, at r²SCAN+rVV10's lattice, as a stoichiometric and nonpolar one whose ending the learned potential PET-MAD chose. Both its sides were relaxed in r²SCAN+rVV10 before its lowest atoms were held. One formula unit was then put on top, in the lowest place that the potential found, as a model of a rough surface. For this record DFT relaxed all but the 40 held atoms of the slab's 147 (Zn₄₉F₉₈), in a periodic cell of 13.24 by 14.13 Å at 62° (1.65 nm²) that is 25 Å high.", "dft": "Plane-wave PAW DFT, with a cutoff of 570 eV (around which the plane waves fade out), the Γ point alone, Gaussian smearing of 0.02 eV and a dipole correction. Each gas is one molecule in a box, at the same cutoff. Structures were converged on r²SCAN+rVV10's own forces, to 0.03 eV/Å unless a doubt says otherwise, by our optimiser, in which a learned potential only chooses the next point. Each energy is then a single point with a search for lower electronic states, magnetic ones included. The values in HSE06-D3(BJ), rev-vdW-DF2, RPBE and ωB97M-V are such single points on r²SCAN+rVV10's structures, and not those methods' own minima or saddles. RPBE has no dispersion term, so can put a state that dispersion binds, as it does a large adsorbed molecule, far too high.", "search": "Paths were searched with the potential PET-MAD (PET-MAD-S 1.6, learned from r²SCAN without spin), with D3(BJ) added. From 48 choices of reacting atoms it relaxed 198 poses with the bonds half made, tried to climb from 34 of them to saddles, and drove the bonds from 20 other starts, and found 21 paths, repeats included. The choices were of these sorts: B goes to a bridging F of the same Zn atom; B goes to a bridging F that isn't bonded to that Zn atom. 2 of the lowest paths were then tried in DFT. The record gives one that runs downhill from the gas if there is one, and otherwise the lowest, preferring those without side reactions. Each saddle has a negative curvature in DFT, and was followed down on both sides. A lower path, or another reaction altogether, may exist. Where a path's products lie above its saddle, it was ranked mostly by their energy in the potential. The chosen path began with the reagent's centre already on the anion, so DFT also sought the way there, by drawing that bond apart. The potential also searched for deeper bound states, from about 30 starts in which the ligand had already passed. In r²SCAN+rVV10, none had a rise to the products over 0.1 eV above the path's largest.", "zero_point_terms": "They are harmonic, from the vibrations of 15 atoms at and around the reacting bonds, with all the others held.", "warnings": "The optimiser's points go through the program's interface for dynamics, which can warn of a trajectory's energy whenever the search jumps to an unrelated structure. A real change of electronic state at a given structure shows against its single point, and is then listed as a doubt."}, "known_errors": ["This sort missed our check against the temperatures at which chlorosilanes begin to exchange Cl for F on fluoride powders, which tests only an order. Over 14 cases, the path's highest point over the free reagent in r²SCAN+rVV10 put 16 of 22 like pairs (73%) in the measured order, where the mark was 75% and chance gives 50%. No other reagent or sort of surface was tested. Si(CH₃)₄, which doesn't react, lay above SiCl₄ on 5 of the 5 fluorides that have both values, where the mark was 5 of 6. No single step's measured barrier was found.", "A search with twice the effort and another seed led DFT to a highest saddle or a product over 0.1 eV lower in 8 of 28 repeated cases (by up to 1.19 eV), and to another sort of outcome in 3. On bare oxides alone, it found a lower one in 4 of 7. A finer k-mesh changed 14 cases' energies by 0.003 eV on average (0.4% of their mean size), and by at most 0.01.", "Molecules and crystals passed our check of the changes between like cases, against measured or tabulated enthalpies, which include the vibrations that these energies lack. r²SCAN+rVV10's mean errors, with their shares of the enthalpies' mean size, were 0.17 eV (5%) for 19 sublimations of halides, 0.10 eV (9%) for 13 gaseous dimers and adducts, 0.31 eV (33%) for 9 gas reactions that each exchange two to four F for Cl (half of it from InF₃ alone) and 0.33 eV (35%) for 4 reactions that form gaseous acetylacetonates. In the first two groups its values mostly lie above the enthalpies. On r²SCAN+rVV10's structures the four shares were 4, 8, 50 and 52% in HSE06-D3(BJ); 11, 10, 39 and 46% in rev-vdW-DF2; 43, 42, 41 and 53% in RPBE; 4, 5, 35 and 24% in ωB97M-V.", "Energies are electronic ones, extrapolated to no smearing, with no zero-point, thermal or entropy terms and no spin–orbit coupling. They hold for this slab and coverage, and the slab's size wasn't varied for this case."], "doubts": ["Some of these results are doubtful; see the notes after them."], "reacting_bonds": {"site_and_mechanism": "B goes to a bridging F of the same Zn atom", "bonds_to_form": ["Cl150–Zn145", "B148–F146"], "bonds_to_break": ["B148–Cl150"], "bonds_free_to_break_or_stay": ["F146–Zn43", "F146–Zn145"]}, "outcome": "One saddle was found on the path. The step's largest rise is from the adsorbed complex to the products apart.", "values": [{"quantity": "barrier", "definition": "The energy of the saddle less that of the adsorbed complex. The path itself starts 0.06 eV above the latter, and no barrier between those two was calculated.", "eV": {"r²SCAN+rVV10": 0.19, "HSE06-D3(BJ)": 0.18, "rev-vdW-DF2": 0.11, "RPBE": -0.14, "ωB97M-V": 0.15}, "agreement": "The slab's 4 methods with dispersion span 0.08 eV, or 42% of r²SCAN+rVV10's value. RPBE, without dispersion, has the opposite sign to r²SCAN+rVV10.", "zero_point_term_to_add_eV": {"r²SCAN+rVV10": -0.01}}, {"quantity": "saddle's energy from the gas", "definition": "The energy of the saddle less that of the reactants apart. It's negative where the saddle lies below the gas's level.", "eV": {"r²SCAN+rVV10": -1.37, "HSE06-D3(BJ)": -1.36, "rev-vdW-DF2": -1.23, "RPBE": -0.55, "ωB97M-V": -1.37}, "agreement": "The slab's 4 methods with dispersion agree on the sign, and span 0.14 eV, or 10% of r²SCAN+rVV10's value. RPBE, without dispersion, has the same sign as r²SCAN+rVV10.", "zero_point_term_to_add_eV": {"r²SCAN+rVV10": 0.02}}, {"quantity": "reverse barrier", "definition": "The energy of the saddle less that of the path's end.", "eV": {"r²SCAN+rVV10": 0.07, "HSE06-D3(BJ)": 0.12, "rev-vdW-DF2": 0.13, "RPBE": 0.32, "ωB97M-V": 0.1}, "agreement": "The slab's 4 methods with dispersion span 0.06 eV.", "zero_point_term_to_add_eV": {"r²SCAN+rVV10": -0.01}}, {"quantity": "largest rise", "definition": "Each method's own largest rise from one state to a later one, between the reactants and the products, among the states that it calculated. In r²SCAN+rVV10 it's from the adsorbed complex to the products apart.", "eV": {"r²SCAN+rVV10": 0.98, "HSE06-D3(BJ)": 0.74, "rev-vdW-DF2": 0.59, "RPBE": 0.0, "ωB97M-V": 0.82}, "agreement": "The slab's 4 methods with dispersion span 0.39 eV, or 40% of r²SCAN+rVV10's value.", "zero_point_term_to_add_eV": {"r²SCAN+rVV10": -0.03}}, {"quantity": "adsorption energy", "definition": "The energy of the adsorbed complex less that of the reactants apart. It's negative where the gas binds. That state is a chemically bound adduct, with B148–F130 formed. Only places near the reacting sites were searched.", "eV": {"r²SCAN+rVV10": -1.56, "HSE06-D3(BJ)": -1.54, "rev-vdW-DF2": -1.34, "RPBE": -0.41, "ωB97M-V": -1.51}, "agreement": "The slab's 4 methods with dispersion agree on the sign, and span 0.22 eV, or 14% of r²SCAN+rVV10's value. RPBE, without dispersion, has the same sign as r²SCAN+rVV10.", "zero_point_term_to_add_eV": {"r²SCAN+rVV10": 0.03}}, {"quantity": "reaction energy", "definition": "The energy of the products apart less that of the reactants apart. It's negative where the step releases energy. The surface after was relaxed from this path's end, and may not be in its lowest form.", "eV": {"r²SCAN+rVV10": -0.58, "HSE06-D3(BJ)": -0.79, "rev-vdW-DF2": -0.77, "RPBE": -1.13, "ωB97M-V": -0.69}, "agreement": "The slab's 4 methods with dispersion agree on the sign, and span 0.21 eV, or 36% of r²SCAN+rVV10's value. RPBE, without dispersion, has the same sign as r²SCAN+rVV10.", "zero_point_term_to_add_eV": {"r²SCAN+rVV10": 0.01}}, {"quantity": "reaction energy before anything leaves", "definition": "The energy of the path's end less that of the reactants apart.", "eV": {"r²SCAN+rVV10": -1.43, "HSE06-D3(BJ)": -1.48, "rev-vdW-DF2": -1.36, "RPBE": -0.87, "ωB97M-V": -1.46}, "agreement": "The slab's 4 methods with dispersion agree on the sign, and span 0.12 eV, or 8% of r²SCAN+rVV10's value. RPBE, without dispersion, has the same sign as r²SCAN+rVV10.", "zero_point_term_to_add_eV": {"r²SCAN+rVV10": 0.03}}, {"quantity": "desorption energy of what leaves", "definition": "The energy of the products apart less that of the path's end. It includes the surface's relaxation afterwards, and no barrier to it was searched for.", "eV": {"r²SCAN+rVV10": 0.86, "HSE06-D3(BJ)": 0.69, "rev-vdW-DF2": 0.59, "RPBE": -0.26, "ωB97M-V": 0.77}, "agreement": "The slab's 4 methods with dispersion agree on the sign, and span 0.27 eV, or 31% of r²SCAN+rVV10's value. RPBE, without dispersion, has the opposite sign to r²SCAN+rVV10.", "zero_point_term_to_add_eV": {"r²SCAN+rVV10": -0.02}}, {"quantity": "reaction energy once the surface has settled", "definition": "The same equation's energy, with the surface after in the lowest form that a separate search found for the ligand on that atom. It was relaxed by DFT, at a cutoff of 570 eV throughout, and no path to it was calculated. This record's doubts don't cover that form. r²SCAN+rVV10 chose that product, and in RPBE the path's own is lower.", "eV": {"r²SCAN+rVV10": -1.02, "rev-vdW-DF2": -0.99, "RPBE": -0.87, "HSE06-D3(BJ)": -1.07, "ωB97M-V": -1.04}, "agreement": "The slab's 4 methods with dispersion agree on the sign, and span 0.08 eV, or 8% of r²SCAN+rVV10's value. RPBE, without dispersion, has the same sign as r²SCAN+rVV10."}], "rate_constants": {"about": "log₁₀ of rates in s⁻¹ over one saddle at one site, by harmonic transition-state theory. Each takes its method's energies, and r²SCAN+rVV10's quantum vibrations of the atoms that the zero-point terms cover, with those under 50 cm⁻¹ raised to that. The spread is that of the methods with dispersion. It isn't the whole error, since tunnelling, other paths, anharmonic motion and the other atoms' entropy are left out. None is given where a barrier is too low for the theory, or from a molecule that the method binds by under 3kT. They haven't been checked against measurements, and aren't rates of growth or etching.", "tables": [{"of": "From the adsorbed complex over the saddle. The molecule can desorb instead, so this doesn't rank gases by how readily they react. The products lie above this saddle, so the whole step can be far slower.", "rates": [{"celsius": 150, "log10_per_second": {"r²SCAN+rVV10": 11.0, "HSE06-D3(BJ)": 11.1, "rev-vdW-DF2": 11.9, "RPBE": null, "ωB97M-V": 11.4}, "spread_in_decades": 0.9}, {"celsius": 250, "log10_per_second": {"r²SCAN+rVV10": 11.4, "HSE06-D3(BJ)": 11.5, "rev-vdW-DF2": null, "RPBE": null, "ωB97M-V": 11.8}}, {"celsius": 350, "log10_per_second": {"r²SCAN+rVV10": 11.7, "HSE06-D3(BJ)": 11.8, "rev-vdW-DF2": null, "RPBE": null, "ωB97M-V": 12.0}}]}, {"of": "Backwards from the path's end over the saddle. The molecule can desorb instead, so this doesn't rank gases by how readily they react.", "rates": [{"celsius": 150, "log10_per_second": {"r²SCAN+rVV10": 11.0, "HSE06-D3(BJ)": 10.4, "rev-vdW-DF2": 10.3, "RPBE": null, "ωB97M-V": 10.6}, "spread_in_decades": 0.7}, {"celsius": 250, "log10_per_second": {"r²SCAN+rVV10": 11.1, "HSE06-D3(BJ)": 10.6, "rev-vdW-DF2": 10.6, "RPBE": null, "ωB97M-V": 10.8}, "spread_in_decades": 0.5}, {"celsius": 350, "log10_per_second": {"r²SCAN+rVV10": 11.2, "HSE06-D3(BJ)": 10.8, "rev-vdW-DF2": 10.7, "RPBE": null, "ωB97M-V": 11.0}, "spread_in_decades": 0.5}]}]}, "notes": ["The bond B148–F146 is already made at the path's start, so the reagent is chemically bound there. Any barrier on the way into that adduct is unknown."], "states": {"about": "All of these are r²SCAN+rVV10's, unless a key names another method. An atom's number is its place in the cell, and a bonded neighbour is any atom within about 1.3 times the sum of the covalent radii, which at a saddle can be a mere contact. Energies count from the surface before the step, with any arriving gas far away. An imaginary wavenumber is from DFT's curvature along a direction that the optimiser's model gave, so its size is a lower limit. Stiff vibrations are the harmonic ones above 1300 cm⁻¹, of the atoms around the reacting bonds alone. A slab's gap and edges are those of the whole thin slab at its k-points, surface states and underside included, so they aren't the material's own. Where a molecule has no bound empty level, its LUMO is a state of its box. The dipole is the whole cell's, and is positive where its positive end is on top.", "in_order": [{"state": "the surface before the step", "is": "a minimum", "lengths_Å": {"F146–Zn43": 1.94, "F146–Zn145": 1.9}, "bonded_neighbours_Å": {"Zn43": "F146 1.94, F123 2.00, F120 2.01, F87 2.03, F97 2.08, F100 2.18", "Zn145": "F146 1.90, F147 1.90, F131 2.05, F130 2.05, F100 2.15", "F146": "Zn145 1.90, Zn43 1.94"}, "bader_charges_e": {"Zn43": 1.52, "Zn145": 1.5, "F146": -0.74}, "gap_eV": {"r²SCAN+rVV10": 3.8, "HSE06-D3(BJ)": 5.57}, "band_edges_from_the_vacuum_eV": {"r²SCAN+rVV10": {"highest_filled": -8.2, "lowest_empty": -4.39}, "HSE06-D3(BJ)": {"highest_filled": -9.48, "lowest_empty": -3.91}}, "dipole_e_Å": 0.12}, {"state": "the arriving gas", "is": "a molecule of BCl₃", "lengths_Å": {"B148–Cl150": 1.74}, "bonded_neighbours_Å": {"B148": "Cl149 1.74, Cl150 1.74, Cl151 1.74", "Cl150": "B148 1.74"}, "bader_charges_e": {"B148": 2.12, "Cl150": -0.71}, "homo_lumo_gap_eV": {"r²SCAN+rVV10": 5.6, "HSE06-D3(BJ)": 6.52}}, {"state": "the adsorbed complex", "is": "a minimum off the path, the lowest that was found with the gas whole, which may lie at another site", "energy_eV": -1.56, "lengths_Å": {"B148–Cl150": 1.77, "B148–F130": 1.42, "Cl151–Zn145": 2.29}, "bonded_neighbours_Å": {"F130": "B148 1.42", "Zn145": "F147 1.87, F146 1.91, F131 2.06, Cl151 2.29", "B148": "F130 1.42, Cl150 1.77, Cl149 1.90, Cl151 1.95", "Cl150": "B148 1.77", "Cl151": "B148 1.95, Zn145 2.29"}, "bader_charges_e": {"F130": -0.87, "Zn145": 1.43, "B148": 2.18, "Cl150": -0.7, "Cl151": -0.6, "sum over the atoms from the gas": 0.22}, "gap_eV": {"r²SCAN+rVV10": 3.82, "HSE06-D3(BJ)": 4.95}, "dipole_e_Å": 0.03, "other_bonds_since_the_reactants": "Zn48–Cl149, F130–B148 and Zn145–Cl151 formed, and Zn24–F130 and F130–Zn145 parted"}, {"state": "the path's start", "is": "a minimum", "energy_eV": -1.49, "lengths_Å": {"Cl150–Zn145": 2.29, "B148–F146": 1.4, "B148–Cl150": 2.0, "F146–Zn43": 2.1, "F146–Zn145": 2.7}, "other_bonds_since_the_reactants": "Zn42–Cl151 formed"}, {"state": "the saddle", "is": "a saddle", "energy_eV": -1.37, "lengths_Å": {"Cl150–Zn145": 2.16, "B148–F146": 1.35, "B148–Cl150": 2.6, "F146–Zn43": 2.18, "F146–Zn145": 2.88}, "angles_deg": {"B148–Cl150–Zn145": 95, "F146–Zn145–Cl150": 69, "Cl150–B148–F146": 89, "Zn43–F146–B148": 139, "Zn145–F146–B148": 107}, "imaginary_wavenumber_per_cm": 103, "bonded_neighbours_Å": {"Zn43": "F87 1.96, F123 1.97, F120 2.00, F97 2.01, F100 2.02, F146 2.18", "Zn145": "F147 1.91, F131 2.00, F130 2.15, Cl150 2.16", "F146": "B148 1.35, Zn43 2.18", "B148": "F146 1.35, Cl149 1.72, Cl151 1.79", "Cl150": "Zn145 2.16"}, "bader_charges_e": {"Zn43": 1.53, "Zn145": 1.38, "F146": -0.86, "B148": 2.23, "Cl150": -0.57}, "gap_eV": {"r²SCAN+rVV10": 3.5, "HSE06-D3(BJ)": 4.63}, "dipole_e_Å": -0.02, "other_bonds_since_the_reactants": "Zn42–Cl151 formed, and F100–Zn145 parted"}, {"state": "the path's end", "is": "a minimum", "energy_eV": -1.43, "lengths_Å": {"Cl150–Zn145": 2.11, "B148–F146": 1.33, "B148–Cl150": 3.74, "F146–Zn43": 2.28, "F146–Zn145": 2.99}, "bonded_neighbours_Å": {"Zn43": "F87 1.96, F123 1.97, F100 2.00, F97 2.00, F120 2.01, F146 2.28", "Zn145": "F147 1.91, F131 2.00, F130 2.21, Cl150 2.11", "F146": "B148 1.33, Zn43 2.28", "B148": "F146 1.33, Cl149 1.71, Cl151 1.77", "Cl150": "Zn145 2.11"}, "bader_charges_e": {"Zn43": 1.53, "Zn145": 1.35, "F146": -0.85, "B148": 2.27, "Cl150": -0.61}, "gap_eV": {"r²SCAN+rVV10": 2.98, "HSE06-D3(BJ)": 4.11}, "dipole_e_Å": -0.08, "other_bonds_since_the_reactants": "Zn42–Cl151 formed, and F100–Zn145 parted"}, {"state": "the surface after the step", "is": "a minimum", "lengths_Å": {"Cl150–Zn145": 2.09}, "bonded_neighbours_Å": {"Zn43": "F123 1.95, F87 1.96, F97 1.99, F100 2.00, F120 2.01", "Zn145": "F147 1.90, F131 2.01, F130 2.22, Cl150 2.09", "Cl150": "Zn145 2.09"}, "bader_charges_e": {"Zn43": 1.52, "Zn145": 1.33, "Cl150": -0.59}, "gap_eV": {"r²SCAN+rVV10": 2.72, "HSE06-D3(BJ)": 3.86}, "band_edges_from_the_vacuum_eV": {"r²SCAN+rVV10": {"highest_filled": -7.77, "lowest_empty": -5.05}, "HSE06-D3(BJ)": {"highest_filled": -8.45, "lowest_empty": -4.59}}, "dipole_e_Å": -0.48, "other_bonds_since_the_reactants": "F100–Zn145 parted"}, {"state": "the leaving gas", "is": "a molecule of BCl₂F", "lengths_Å": {"B148–F146": 1.31}, "stiff_vibrations_per_cm": [1323], "bonded_neighbours_Å": {"F146": "B148 1.31", "B148": "F146 1.31, Cl151 1.74, Cl149 1.74"}, "bader_charges_e": {"F146": -0.84, "B148": 2.27}, "homo_lumo_gap_eV": {"r²SCAN+rVV10": 6.59, "HSE06-D3(BJ)": 7.53}}]}, "structures": {"about": "Positions in Å of the reacting groups and the atoms that hold them, with the vacuum along +z. The minima and saddles are r²SCAN+rVV10's. The slab is periodic in its plane, so two bonded atoms may be printed a cell apart.", "the path's start": "Zn42 10.00 3.15 14.00; Zn43 9.85 6.21 13.73; F87 9.84 6.24 11.79; F97 11.24 4.75 13.72; F100 11.28 7.69 13.78; F120 8.67 4.62 13.83; F123 8.69 7.81 13.81; F130 13.11 6.42 15.09; F131 13.11 9.13 15.15; Zn145 11.84 7.79 15.97; F146 9.65 6.21 15.82; F147 10.41 9.02 15.84; B148 9.90 5.43 16.95; Cl149 8.61 5.48 18.16; Cl150 11.53 6.31 17.69; Cl151 10.35 3.67 16.44", "the saddle": "Zn42 10.00 3.13 13.92; Zn43 9.91 6.23 13.75; F87 9.82 6.23 11.79; F97 11.24 4.73 13.74; F100 11.29 7.71 13.68; F120 8.71 4.64 13.90; F123 8.71 7.80 13.86; F130 13.08 6.43 15.07; F131 13.14 9.16 15.17; Zn145 11.96 7.90 16.18; F146 9.66 6.19 15.92; F147 10.47 9.02 15.81; B148 9.71 5.30 16.93; Cl149 8.63 5.47 18.26; Cl150 11.76 6.58 17.88; Cl151 10.39 3.69 16.53", "the path's end": "Zn42 9.98 3.12 13.87; Zn43 9.97 6.25 13.75; F87 9.80 6.22 11.79; F97 11.25 4.70 13.77; F100 11.30 7.74 13.54; F120 8.73 4.68 13.94; F123 8.74 7.77 13.94; F130 13.00 6.45 15.10; F131 13.19 9.21 15.13; Zn145 12.13 8.05 16.36; F146 9.97 6.00 16.02; F147 10.54 8.93 15.78; B148 9.59 5.04 16.87; Cl149 8.68 5.43 18.26; Cl150 12.35 7.16 18.26; Cl151 10.08 3.39 16.49"}, "notes_on_the_results": {"doubts": ["This path leaves the surface 0.44 eV above its lowest form, so its reaction energy, and any rise to its products, overstate what the exchange has to cost.", "The scan of the way into the adduct rose to about the highest given state's energy or above, and the way in from beyond its end wasn't calculated. So a higher saddle further out isn't ruled out."]}, "run_times": ["search for a molecule's low forms with the learned potential OrbMol-v2, 2 runs (4 atoms): 10 to 11 s each on 8 vCPUs (AMD EPYC).", "search for the step's paths with the learned potential PET-MAD and D3(BJ) (151 atoms): 3,620 s on 16 vCPUs (Intel Xeon).", "r²SCAN+rVV10 relaxation, with the learned potential PET-MAD choosing the steps, 11 runs (147 to 151 atoms): 53 to 210 s each on 16 vCPUs (AMD EPYC, Intel Xeon).", "r²SCAN+rVV10 single point, with a search for lower electronic states, 14 runs (147 to 151 atoms): 62 to 305 s each on 16 vCPUs (AMD EPYC, Intel Xeon, Intel Xeon 6975P-C).", "r²SCAN+rVV10 relaxation of a molecule in the DFT code, with the learned potential PET-MAD choosing the steps, 3 runs (4 atoms): 17 to 26 s each on 8 vCPUs (AMD EPYC).", "r²SCAN+rVV10 single point of a molecule in the DFT code, with a search for lower electronic states, 5 runs (4 atoms): 17 to 72 s each on 8 vCPUs (AMD EPYC, Intel Xeon).", "r²SCAN+rVV10 search for saddles and their ends in the DFT code, with the learned potential PET-MAD choosing the steps, 2 runs (151 atoms): 1,452 to 1,848 s each on 16 vCPUs (Intel Xeon).", "rev-vdW-DF2 single point of a molecule in the DFT code, with a search for lower electronic states, 4 runs (4 atoms): 12 to 36 s each on 8 vCPUs (AMD EPYC).", "RPBE single point of a molecule in the DFT code, with a search for lower electronic states, 4 runs (4 atoms): 7 to 18 s each on 8 vCPUs (AMD EPYC).", "HSE06-D3(BJ) single point of a molecule in the DFT code, with a search for lower electronic states, 4 runs (4 atoms): 13 to 56 s each on 8 vCPUs (AMD EPYC, Intel Xeon).", "ωB97M-V single point of a molecule in the DFT code, with a search for lower electronic states, 4 runs (4 atoms): 33 to 93 s each on 8 vCPUs (AMD EPYC).", "rev-vdW-DF2 single point, with a search for lower electronic states, 3 runs (147 atoms): 41 to 188 s each on 16 vCPUs (AMD EPYC, Intel Xeon).", "RPBE single point, with a search for lower electronic states, 3 runs (147 atoms): 43 to 112 s each on 16 vCPUs (AMD EPYC, Intel Xeon).", "HSE06-D3(BJ) single point, with a search for lower electronic states (147 atoms): 15 s on one H100.", "ωB97M-V single point, with a search for lower electronic states (147 atoms): 35 s on one H100.", "rev-vdW-DF2 single points on 4 structures in the DFT code, with a search for lower electronic states (151 atoms): 224 s on 16 vCPUs (AMD EPYC).", "RPBE single points on 4 structures in the DFT code, with a search for lower electronic states (151 atoms): 298 s on 16 vCPUs (Intel Xeon).", "HSE06-D3(BJ) single points on 4 structures in the DFT code, with a search for lower electronic states (151 atoms): 71 s on one H100.", "ωB97M-V single points on 4 structures in the DFT code, with a search for lower electronic states (151 atoms): 202 s on one H100.", "r²SCAN+rVV10 force constants by finite differences in the DFT code, 5 runs (147 to 151 atoms): 568 to 3,465 s each on 16 vCPUs (AMD EPYC, Intel Xeon).", "r²SCAN+rVV10 force constants by finite differences in the DFT code, 2 runs (4 atoms): 57 to 79 s each on 8 vCPUs (AMD EPYC).", "search for bound states with the learned potential PET-MAD and D3(BJ) (151 atoms): 369 s on 16 vCPUs (AMD EPYC).", "HSE06-D3(BJ) single point, with a search for lower electronic states, 2 runs (147 atoms): 349 to 381 s each on 16 vCPUs (AMD EPYC, Intel Xeon).", "ωB97M-V single point, with a search for lower electronic states, 2 runs (147 atoms): 1,938 to 2,046 s each on 16 vCPUs (AMD EPYC, Intel Xeon).", "search for low forms with the learned potential PET-MAD and D3(BJ) (147 atoms): 1,484 s on 16 vCPUs (AMD EPYC).", "r²SCAN+rVV10 relaxation of a molecule in the DFT code, with the learned potential OrbMol-v2 choosing the steps, 2 runs (4 atoms): 14 to 22 s each on 16 vCPUs (AMD EPYC)."]}